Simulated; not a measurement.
{"formula": "CrBr3", "space_group": "R-3", "property": "orbital make-up of the electronic states", "method": {"name": "r²SCAN+U+rVV10 (U = 1 eV on Cr), with Löwdin's projections of the states", "program": "our DFT code", "known_error": "In our tests on eleven compounds of Cr to Ni, VASP's U, which acts on other orbitals than our DFT code's, gave the d states 1 to 9 points more of the valence edge, in one made the lowest empty state another band's, and moved the d states' centre up by up to 0.4 eV and the anion's p down by up to 0.6 in the five where those were compared, while another choice of orbitals often changes a share by 10 to 60% of itself."}, "notes": ["Our DFT code projects the states on free atoms' orbitals, made orthogonal by Löwdin's method, and our own script averages over energy, so counts and shares are approximate.", "A shell's centre is the mean energy of the middle 80% of its filled states, over all its element's atoms, and its marks are the means around their 10% and 90% points. Its count includes its share of the bonds, so a formally empty shell has one too.", "Energies are from the valence-band top, and states are counted down to −17 eV. A shell may have gaps between its marks, so its centre is a mean and needn't be a level. Weight in a distant band can pull a mark far out, and the centre too.", "The U lowers the filled states of the shell that it acts on and raises the empty ones, so these figures depend on its size.", "The shares of the highest filled and the lowest empty state are means over any states that are degenerate with them. Those within 0.3 eV can differ, since a flatter band nearby can outweigh that state.", "The rest of the states lies in shells that aren't named, such as most elements' outer s, or in no orbital, as between the atoms. Most metals' empty p shells aren't projected on, so their neighbours' counts and shares take in part of that weight.", "These states are calculated without spin–orbit coupling, which would split Br 4p.", "The remaining notes are on the crystal's structure and ground state.", "In our tests on five chlorides and bromides, the gap in r²SCAN with a U was up to 1.5 eV too narrow.", "r²SCAN+U+rVV10 can choose the wrong magnetic order, or give one to a crystal that really has none."], "values": {"filled_shells": {"Cr 3d": {"electrons_per_atom": 4.6, "centre_eV": -2.2, "lower_mark_eV": -4.3, "upper_mark_eV": -0.7}, "Br 4p": {"electrons_per_atom": 5.3, "centre_eV": -2.0, "lower_mark_eV": -3.8, "upper_mark_eV": -0.4}}, "shares_within_0.3_eV_of_the_valence_band_top_percent": {"Br 4p": 83, "Cr 3d": 16, "the rest": 1}, "shares_within_0.3_eV_of_the_conduction_band_bottom_percent": {"Cr 3d": 57, "Br 4p": 38, "the rest": 5}, "shares_of_the_highest_filled_state_percent": {"Br 4p": 81, "Cr 3d": 18, "the rest": 1}, "shares_of_the_lowest_empty_state_percent": {"Cr 3d": 59, "Br 4p": 36, "the rest": 5}, "other_spins_edge_below_the_valence_band_top_eV": 0.22, "other_spins_edge_above_the_conduction_band_bottom_eV": 1.27, "top_and_bottom_have_opposite_spins": false}, "structure": {"cell": {"a": 6.34, "c": 18.343}, "sites": [["Cr", "6c", 0, 0, 0.1664], ["Br", "18f", -0.0184, 0.3159, 0.0883]], "relaxed_in": "r²SCAN+U+rVV10 (U = 1 eV on Cr)", "starting_structure": "a measured one from the Crystallography Open Database"}, "ground_state": {"method": "r²SCAN+U+rVV10", "program": "our DFT code", "energy_above_hull_meV_per_atom": 0, "magnetic_order": "ferromagnetic"}, "run_times": {"this_property": ["Our DFT code, r²SCAN+U+rVV10 single point with density of states (8 atoms, 5×5×5 k-mesh, 11×11×11 k-mesh for the density of states, spin-polarised): 33 s on 16 vCPUs (AMD EPYC)."]}}